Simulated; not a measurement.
{"formula": "BaMnBr5", "space_group": "C2/c", "property": "Bader charges", "method": {"name": "r²SCAN+U+rVV10 (U = 1.7 eV on Mn), with Bader's analysis of the density", "program": "our DFT code", "known_error": "In our tests on over 100 crystals, our DFT code's and VASP's mean charges of an element differed by 0.01 e in the median, and by about 0.3 e at most, in perchlorates, where our DFT code's match a calculation with all the electrons."}, "notes": ["Sites are numbered by element in the order of the structure's list, and are given only where an element's atoms differ by 0.05 e or more.", "A Bader charge is not an oxidation state: in a salt it's usually smaller, and in an alloy it also counts how the atoms share the space.", "Our own script averages the atoms' charges, and gives any maximum of the density on a bond between two like atoms of a non-metal or metalloid to those atoms.", "The remaining notes are on the crystal's structure and ground state.", "In our tests on five chlorides and bromides, the gap in r²SCAN with a U was up to 1.5 eV too narrow.", "r²SCAN+U+rVV10 can choose the wrong magnetic order, or give one to a crystal that really has none."], "values": {"mean_charges_e": {"Ba": 1.62, "Mn": 1.41, "Br": -0.6}, "charges_of_unlike_sites_e": {"Br1": -0.72, "Br2": -0.59, "Br3": -0.57}, "mean_basin_volumes_Å3": {"Ba": 28.4, "Mn": 11.2, "Br": 33.3}}, "structure": {"cell": {"a": 11.544, "b": 6.795, "c": 11.712, "beta": 116.26}, "sites": [["Ba", "4e", 0, 0.4696, 0.25], ["Mn", "4a", 0, 0, 0], ["Br", "4e", 0, 0.9623, 0.25], ["Br", "8f", 0.1246, 0.3071, 0.5468], ["Br", "8f", 0.198, 0.1893, 0.1177]], "relaxed_in": "r²SCAN+U+rVV10 (U = 1.7 eV on Mn)", "starting_structure": "a calculated one from the Alexandria database"}, "ground_state": {"method": "r²SCAN+U+rVV10", "program": "our DFT code", "energy_above_hull_meV_per_atom": 77, "magnetic_order": "antiferromagnetic"}, "run_times": {"this_property": ["Our DFT code, r²SCAN+U+rVV10 single point with Bader charges (28 atoms, 54 k-points, spin-polarised): 80 s on 16 vCPUs (Intel Xeon)."]}}